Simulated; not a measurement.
{"formula": "SrAl2O4", "space_group": "C2", "property": "Seebeck coefficient against doping and temperature", "of": {"carriers": "holes"}, "method": {"name": "Boltzmann equation at a constant relaxation time, on HSE06's bands with spin–orbit coupling, as our own script fitted them to its levels and r²SCAN's", "program": "The DFT code and BoltzTraP2 26.3.1", "known_error": "In our only tests with gaps over 1 eV in r²SCAN, on three oxides and TiCoSb, whose gaps reach 2.2 eV, it fell short of all 14 measured coefficients, typically by a third. Our checks add no k-points between the lines that a note describes, so a value can occasionally be off by several times what they show, above all where many bands cross near an edge, as in a supercell."}, "notes": ["Each mass is that of one parabolic band with as many holes and the same conductivity or Seebeck coefficient.", "The values without an axis are for grains of all orientations side by side. In so low a symmetry the axes are the conductivity's principal ones, which are found anew at each doping and temperature.", "While one sign of carrier conducts, the coefficient depends on how the relaxation time changes with energy, and not on its length. The second set of values has scattering in proportion to the density of states, which in doped crystals missed measurements by more, nearly always falling short, and sometimes had the wrong sign.", "Doping only moves the Fermi level in the static crystal's bands, which is crude at 10²¹ per cm³. Phonon drag and polarons are left out, and whether the crystal can be so doped or so heated isn't calculated.", "The remaining notes are on the crystal's structure and ground state.", "The gap in r²SCAN is typically 20 to 30% too narrow, by our tests."], "caution": "Some of these results are doubtful; see the notes after them.", "values": {"net_doping_per_cm3": [1e+18, 1e+19, 1e+20, 1e+21], "seebeck_coefficient_microvolt_per_K": {"300 K": [798, 599, 401, 201], "600 K": [847, 648, 450, 251], "900 K": [876, 678, 479, 281]}, "seebeck_coefficient_with_scattering_by_density_of_states_microvolt_per_K": {"300 K": [787, 588, 390, 192], "600 K": [847, 649, 451, 253], "900 K": [889, 690, 492, 295]}, "seebeck_coefficient_by_axis_microvolt_per_K": {"best conducting": {"300 K": [800, 602, 403, 204], "600 K": [853, 655, 456, 258], "900 K": [887, 688, 490, 292]}, "second": {"300 K": [790, 591, 393, 191], "600 K": [834, 635, 437, 237], "900 K": [858, 660, 461, 262]}, "third": {"300 K": [804, 606, 407, 208], "600 K": [852, 653, 455, 256], "900 K": [878, 680, 481, 282]}}, "conductivity_over_relaxation_time_1e18_per_ohm_m_s": {"300 K": [0.0028, 0.028, 0.28, 2.6], "600 K": [0.0019, 0.019, 0.19, 1.8], "900 K": [0.0015, 0.015, 0.15, 1.4]}, "conductivity_over_relaxation_time_by_axis_1e18_per_ohm_m_s": {"best conducting": {"300 K": [0.0036, 0.036, 0.36, 3.4], "600 K": [0.0025, 0.025, 0.25, 2.4], "900 K": [0.002, 0.02, 0.2, 2.0]}, "second": {"300 K": [0.0028, 0.028, 0.28, 2.6], "600 K": [0.0018, 0.018, 0.18, 1.7], "900 K": [0.0013, 0.013, 0.13, 1.2]}, "third": {"300 K": [0.002, 0.02, 0.2, 1.9], "600 K": [0.0014, 0.014, 0.14, 1.4], "900 K": [0.0011, 0.011, 0.11, 1.1]}}, "fermi_level_below_the_valence_band_top_eV": {"300 K": [-0.19, -0.13, -0.07, -0.01], "600 K": [-0.43, -0.31, -0.19, -0.06], "900 K": [-0.68, -0.5, -0.32, -0.13]}, "conductivity_mass_in_electron_masses": {"300 K": [10, 10, 10, 11], "600 K": [15, 15, 15, 15], "900 K": [19, 19, 19, 20]}, "seebeck_mass_in_electron_masses": {"300 K": [11, 11, 10, 9.7], "600 K": [7.7, 7.7, 7.7, 7.4], "900 K": [6.5, 6.5, 6.4, 6.3]}, "highest_power_factor_over_relaxation_time_1e10_W_per_m_K2_s": {"300 K": 11, "600 K": 11, "900 K": 11}, "doping_at_that_power_factor_per_cm3": {"300 K": 1e+21, "600 K": 1e+21, "900 K": 1e+21}, "seebeck_coefficient_at_that_power_factor_microvolt_per_K": {"300 K": 201, "600 K": 251, "900 K": 281}, "gap_of_these_bands_eV": 5.89}, "structure": {"cell": {"a": 8.974, "b": 5.069, "c": 8.502, "beta": 93.64}, "sites": [["Sr", "4c", 0.0126, 0, 0.2413], ["Al", "4c", 0.1659, 0.4799, 0.5529], ["Al", "4c", 0.1671, 0.5339, 0.9437], ["O", "2a", 0, 0.6722, 0], ["O", "2b", 0, 0.3044, 0.5], ["O", "4c", 0.1667, 0.6128, 0.7434], ["O", "4c", 0.1735, 0.1909, 0.9699], ["O", "4c", 0.1867, 0.7507, 0.4295]], "relaxed_in": "r²SCAN", "starting_structure": "a calculated one from the Materials Project"}, "ground_state": {"method": "r²SCAN", "program": "dft", "energy_above_hull_meV_per_atom": 15, "magnetic_order": "none"}, "notes_on_the_results": {"notes": ["The holes are so heavy that they may hop rather than move in bands, which the calculation assumes.", "The bands are r²SCAN's, corrected by a fit to HSE06's own levels at 56 k-points. Near the edges the fit misses a point that is left out of it by about 1 meV, on average.", "The bands have a gap of 5.89 eV, against a gap of 4.88 eV in r²SCAN with spin–orbit coupling.", "Within 0.3 eV of their top, the valence bands have maxima at the zone-boundary point k = (0.5, 0.5, 0) (2 valleys), at the zone-boundary point k = (1, 0, −0.5) (one valley, 0.01 eV lower), at the zone-boundary point k = (1, 0, −0.5) (one valley, 0.07 eV lower) and at the zone-boundary point k = (0, 0, 0.5) (one valley, 0.24 eV lower). Here k is in the reciprocal axes of the conventional cell. Valleys with a barrier of under 15 meV between them count as one. Where two bands cross, the interpolation can make the crossing look like a valley.", "The sums count the calculated bands' states within 1.2 eV of the band edges, with BoltzTraP2's limit on the Fermi function's argument (fd._FD_XMAX) set to 60. For the second set, our script finds the mean squared velocity at each energy in bins of 0.005 meV, on up to eight randomly shifted k-meshes.", "BoltzTraP2 interpolated the bands from 481 k-points that symmetry leaves distinct, and misses further points near the edges by about 1 meV. The crystal's lattice planes lie up to 8.5 Å apart, so each k-point near a band edge was put on a line of 12 across the zone, at right angles to those planes. As a check, the sums were repeated with lines of half as many, and with a Fourier series that is smoother from one line to the next, each time with other random shifts. That changes the given tables of Seebeck coefficients and conductivities by 1% or less, with a coefficient's size taken as at least 86 μV/K and at most 500.", "The highest power factor is sought among the dopings of 10¹⁷ to 10²¹ per cm³ that give the coefficient the carriers' own sign, and leave the Fermi level within 0.5 eV of the gap. At 300, 600 and 900 K it is still rising at one of those limits.", "The remaining notes are on the crystal's structure and ground state.", "The crystal lies 15 meV per atom above another structure of this formula, a measured one (COD 2002284) in space group P2_1."]}, "run_times": {"this_property": ["r²SCAN+SOC single point with band energies, 4 runs (14 atoms, 48 k-points): from 21 s (bands at 26 k-points) to 82 s (bands at 66 k-points) on 16 vCPUs (Intel Xeon), summing to 2.7 min.", "Gaussian-process model of a hybrid's correction to the bands, 3 runs: 2 to 3 s each on 4 vCPUs (AMD EPYC), summing to 7 s.", "HSE06+SOC single point with band energies, 2 runs (14 atoms, 24 k-points, light settings): 68 s (bands at 20 k-points) and 2.8 min (bands at 25 k-points) on 16 vCPUs.", "r²SCAN+SOC single point with band energies, 3 runs (14 atoms, 48 k-points): from 70 s (bands at 122 k-points) to 77 s (bands at 121 k-points) on 16 vCPUs (Intel Xeon), summing to 3.6 min.", "BoltzTraP2, band interpolation and Boltzmann transport, 3 runs (14 atoms, 24 bands): from 36 s to 51 s (both of those: 481 irreducible k-points) on 4 vCPUs (AMD EPYC), summing to 2.1 min.", "BoltzTraP2, band interpolation and search for valleys (14 atoms, 24 bands, 122 irreducible k-points): 3 s on 4 vCPUs (AMD EPYC).", "Together these used 2.9 vCPU-hours."]}}